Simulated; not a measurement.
{"formula": "Fr2KBiF6", "space_group": "Fm-3m", "property": "refractive index and optical absorption", "method": {"name": "r²SCAN by independent particles, moved to HSE06's gap, without excitons, local fields, phonons or spin–orbit coupling", "program": "dft", "known_error": "In our tests on 54 crystals with direct gaps over 1.2 eV, it missed the refractive index measured below the gap by 3% on average, while Abbe numbers were about a quarter too high, and absorption near the edge was often only half the measured."}, "notes": ["The onsets share the error of HSE06's gap. In our tests on 56 compounds of Tl, Pb or Bi, HSE06 without spin–orbit coupling missed the measured gap by 0.5 eV on average, and was usually too wide.", "Coordinates of k are in the reciprocal axes of the conventional cell.", "The remaining notes are on the crystal's structure and ground state.", "Nearly all the compounds of Fr from which the hull is built are copies of like elements' compounds, so a missing competing phase is likelier than usual.", "Without spin–orbit coupling, the gap in r²SCAN of a compound of Pb, Bi or Po can be far wider than the real one, as it is in PbTe and Bi₂Te₃.", "With spin–orbit coupling a gap in r²SCAN is usually too narrow, so it needn't be nearer the real one than the gap without."], "caution": "Some of these results are doubtful; see the notes after them.", "values": {"refractive_index_at_long_wavelengths": 1.59, "electronic_permittivity": 2.53, "refractive_index_at_589_nm": 1.61, "abbe_number": 50, "onset_of_direct_absorption_at_1_per_μm_eV": 6.43, "onset_above_band_gap_eV": 0.2, "onset_of_direct_absorption_at_10_per_μm_eV": 6.43, "direct_absorption_at_589_nm_per_μm": 0, "efficiency_of_an_ideal_solar_cell_0.5_μm_thick_by_direct_absorption_percent": 0.0}, "structure": {"cell": {"a": 9.65}, "sites": [["Fr", "8c", 0.25, 0.25, 0.25], ["K", "4a", 0, 0, 0], ["Bi", "4b", 0.5, 0.5, 0.5], ["F", "24e", 0.2657, 0, 0]], "relaxed_in": "r²SCAN", "starting_structure": "a guess, made by putting other elements into another crystal's structure, with its cell estimated from like compounds, by learned potentials and a fit to DFT's volumes"}, "ground_state": {"method": "r²SCAN", "program": "dft", "energy_above_hull_meV_per_atom": 0, "magnetic_order": "none"}, "notes_on_the_results": {"notes": ["Every transition is moved up by 0.86 eV, which makes the least direct gap 6.43 eV, as in HSE06. The band gap in HSE06 is 6.23 eV, and without phonons nothing is absorbed between the two.", "The transition across r²SCAN's least direct gap, at a point near k = (0.49, 0.01, 0.01), is allowed: its Kane energy 2|p|²/m is 1.49 eV, as a mean over polarisations.", "Up to 13 eV, the mean ε₂, smoothed by 0.1 eV, has peaks of 2.1 at 6.6 eV, 3.4 at 7.0 eV, 3.6 at 9.3 eV and 2.7 at 12.4 eV.", "Spin–orbit coupling, which is left out, narrows the least direct gap by 0.96 eV, and may move the onsets by as much."]}, "run_times": {"this_property": ["HSE06 single point with band energies (10 atoms, 3×3×3 k-mesh, bands at 5 k-points): 16 s on 16 vCPUs (Intel Xeon).", "r²SCAN single point with independent-particle optics, 2 runs (10 atoms, 4×4×4 k-mesh): 13 s (1 k-point for the optics, 28 empty bands) and 82 s (46 empty bands, k·p interpolation between the k-points) on 4 vCPUs (Intel Xeon).", "Together these used 11 vCPU-minutes."]}}